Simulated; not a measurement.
{"material": "amorphous SiO₂/largely crystalline HfO₂ with an oxide layer of 50% Ac and 50% Tl, at 3.6×10¹⁴ cations/cm²", "family": "thinner and thicker dipole layers between amorphous silica and largely crystalline hafnia", "design": {"dopant": "Ac", "codopant": "Tl", "share": 50, "cations": 4}, "added_cations_1e14_per_cm2": {"Ac": 1.81, "Tl": 1.81}, "method": "Learned potentials made this structure. NEP89 quenched the two films, and PET-MAD relaxed them, and then, with every mass set to 25 u, melted the middle of the stack at 5000 K, held it at 3200 K for 4.5 ps, cooled it to 1400 K in 9 ps and then to 100 K, and relaxed it. r²SCAN at 500 eV (PAW, Γ point, dipole correction) then relaxed it for up to 12 steps, towards 0.12 eV/Å. Atoms tagged 0 stayed where the potentials put them, and those tagged 2 moved as one body. The undoped stacks' and crystalline oxides' values were calculated beforehand in the DFT code, with the same PAW files. A threshold shift is the vacuum step of a blank, which is the same stack with a layer of HfO₂, less this stack's. The blank's layer has as many cations as this one. What HSE06 adds to the blank is taken from a blank with eight. No cell was tested for whether bonds still join the silica to the hafnia.", "check_against_measurements": "At this dose the method failed its check. With La, Al and Y, mean shifts from the blank were 0.165 V off, where predicting no shift gives 0.166, though the three came out in the measured order. From the stack with no layer, which wasn't the check's zero, they were 0.05 V off. The measured values were interpolated or scaled from other doses, and the other elements and quantities are unchecked at this one. No measured shift was compared for Ac. No measured shift was compared for Tl.", "limits": "There is no silicon channel, gate metal or fixed charge, and the layer was put at the interface by hand. The potentials have no explicit long-range electrostatics. PET-MAD's energies favour large dipoles more than r²SCAN's do, so it probably exaggerates differences between layers. The slab's free faces can set its gap. The melt's height is fixed by an assumed volume for each oxide, which the added thickness mostly repeats.", "note": "This is one small glass. Its step scatters from glass to glass by 0.6 to 1.2 V, depending on the layer, so only the mean of many is a prediction. A state's shares are as the DFT code divides it among the atoms, and another division would give other shares.", "zero_of_the_shifts": "The blank only adds HfO₂ to HfO₂, which should shift nothing, yet its vacuum step lies 0.21 ± 0.05 V from that of the stack with no layer, for an unknown cause. So the zero of these shifts is unsure by about that much, and those from the blank were mostly more negative than the measured ones.", "threshold_shift_of_all_cells_V": {"mean": -0.551, "standard_error": 0.073, "cells": 127, "mean_from_the_stack_with_no_layer": -0.332}, "r2SCAN": {"vacuum_step_hafnia_less_silica_eV": -1.046, "slab_gap_eV": 3.707, "highest_filled_state_shares": {"Si": 0.0, "O": 0.82, "Hf": 0.04, "Tl": 0.13, "Ac": 0.0}, "lowest_empty_state_shares": {"Si": 0.01, "O": 0.37, "Hf": 0.12, "Tl": 0.5, "Ac": 0.01}, "threshold_shift_V": -0.76, "largest_force_left_eV_per_angstrom": 0.08, "dopants": {"Ac": {"effective_coordination_number": 5.54, "oxygen_bond_angstrom": 2.535, "share_of_its_oxygens_on_Si": 0.55, "share_of_its_oxygens_on_Hf": 0.73}, "Tl": {"effective_coordination_number": 4.17, "oxygen_bond_angstrom": 2.732, "share_of_its_oxygens_on_Si": 0.44, "share_of_its_oxygens_on_Hf": 0.78}}, "Si_O_Si_bridges": 46, "oxygens_on_one_Si": 5, "O_O_bonds": 0}, "structure_from_the_learned_potentials": {"cell_angstrom": [10.5, 10.5, 28.0], "elements": "Si O O Si O O Si O O O O O O O O O O O Si Si O Si O O O O Si Si O O Si O O Si Si O Si O Si Si O O O O Si Si O O O O O O O Si Si O O O Si Si Si O O Si O O O Si O O O Si O Hf Hf O Hf O O O Hf O O Hf O O O O O O Hf Hf Hf O O O O Hf O Hf Hf O O Hf Hf O O Hf O Hf Hf O Hf O Hf O Hf O O O O O Hf O O Hf O O O Hf O O O O O O O O O O O Hf O Hf Tl O Tl Ac Ac O O O", "tags": "11011001011100100110111101100100010001010000011110010010001101101000101011122212211221222112121122221112122112222112111122112212112121122122111211111111", "positions_angstrom": [[4.138, 9.946, 11.404], [3.612, 6.766, 9.785], [6.627, 9.704, 5.454], [9.144, 2.043, 11.512], [8.883, 6.572, 14.742], [6.718, 4.893, 7.648], [4.509, 2.993, 8.361], [5.882, 2.929, 9.212], [7.6, 8.615, 7.746], [9.916, 0.692, 11.046], [5.384, 6.088, 11.636], [7.001, 10.089, 9.882], [5.556, 5.339, 5.311], [1.045, 4.351, 5.972], [4.134, 9.675, 9.835], [8.348, 3.036, 8.311], [1.243, 9.675, 5.585], [7.363, 4.873, 10.207], [1.116, 6.068, 11.281], [0.204, 8.68, 6.362], [4.192, 8.402, 12.007], [6.945, 0.332, 11.322], [2.808, 0.11, 11.952], [0.745, 7.148, 10.131], [4.457, 6.346, 7.431], [7.551, 1.849, 11.176], [3.982, 6.9, 11.349], [7.862, 9.688, 6.531], [9.864, 2.401, 6.274], [1.372, 4.653, 10.533], [4.021, 10.445, 8.471], [7.293, 3.114, 5.863], [2.915, 6.08, 5.338], [0.804, 3.223, 9.97], [3.371, 5.82, 8.493], [4.822, 3.277, 6.782], [7.117, 3.914, 8.892], [9.162, 8.612, 9.932], [1.555, 5.878, 6.227], [6.934, 6.226, 11.018], [3.652, 4.265, 8.911], [3.831, 10.454, 5.35], [1.917, 5.953, 7.809], [3.85, 1.557, 8.56], [6.113, 4.17, 6.309], [1.125, 0.49, 11.325], [6.834, 7.46, 9.987], [0.018, 6.059, 12.488], [5.379, 0.397, 11.786], [1.891, 1.73, 6.203], [5.171, 9.845, 7.489], [1.583, 1.974, 10.689], [8.015, 0.734, 7.02], [0.844, 2.901, 6.708], [9.294, 6.929, 13.217], [9.223, 9.119, 5.853], [2.683, 10.059, 7.635], [0.941, 3.118, 8.321], [0.234, 8.599, 9.566], [7.659, 8.706, 9.36], [2.395, 0.167, 6.148], [2.552, 6.462, 12.059], [7.705, 10.061, 12.489], [8.362, 2.306, 6.841], [1.173, 9.643, 10.365], [4.749, 7.971, 5.432], [0.517, 7.113, 5.97], [4.431, 6.442, 5.816], [7.959, 6.566, 12.252], [0.293, 8.938, 7.969], [9.795, 3.241, 10.625], [5.069, 9.499, 5.89], [8.09, 0.25, 15.162], [6.564, 1.924, 18.56], [9.314, 10.416, 13.639], [3.654, 9.008, 20.87], [4.772, 7.26, 21.158], [6.137, 0.257, 22.631], [2.216, 3.972, 18.348], [3.653, 5.514, 20.87], [4.769, 0.259, 21.156], [9.97, 6.936, 18.905], [10.267, 0.567, 18.789], [7.435, 9.002, 22.259], [3.654, 2.011, 20.868], [4.95, 8.993, 17.057], [8.905, 5.506, 20.87], [6.181, 2.003, 20.672], [8.579, 0.253, 22.681], [9.346, 8.826, 16.788], [6.302, 8.985, 18.632], [2.186, 9.007, 22.263], [0.985, 5.652, 18.573], [3.33, 3.761, 22.682], [5.023, 7.188, 19.021], [10.261, 3.748, 19.066], [8.579, 3.751, 22.68], [4.769, 3.762, 21.156], [8.584, 7.255, 22.687], [7.432, 2.002, 22.257], [4.112, 0.362, 16.924], [5.272, 1.981, 16.902], [3.134, 0.177, 15.227], [2.184, 2.009, 22.258], [3.914, 7.184, 17.078], [0.888, 3.76, 22.632], [8.906, 9.002, 20.869], [9.041, 6.954, 16.995], [7.577, 3.748, 18.934], [10.023, 7.254, 21.162], [10.019, 3.754, 21.157], [0.935, 8.998, 20.679], [7.434, 5.504, 22.259], [0.17, 0.08, 15.348], [9.248, 0.298, 16.893], [3.336, 7.262, 22.689], [1.017, 2.102, 18.59], [7.358, 7.325, 18.144], [7.968, 2.122, 17.021], [5.04, 0.288, 18.975], [6.182, 9.001, 20.675], [6.142, 7.255, 22.632], [3.81, 3.55, 17.267], [5.085, 3.672, 18.988], [6.138, 3.758, 22.63], [2.184, 5.51, 22.262], [2.722, 1.502, 17.716], [0.931, 2.003, 20.674], [7.682, 5.221, 16.886], [9.006, 3.766, 17.456], [6.182, 5.505, 20.674], [0.808, 0.382, 12.969], [0.932, 5.503, 20.676], [2.254, 7.014, 17.996], [9.92, 8.448, 13.265], [3.33, 0.261, 22.681], [8.904, 2.002, 20.866], [3.292, 7.459, 15.281], [0.892, 7.254, 22.637], [0.888, 0.259, 22.632], [7.521, 0.027, 18.293], [6.352, 5.427, 18.545], [10.36, 5.318, 16.9], [10.02, 0.254, 21.157], [6.76, 2.084, 14.464], [0.028, 2.381, 16.798], [6.434, 5.6, 14.574], [1.409, 2.075, 14.744], [2.017, 8.866, 14.015], [4.86, 5.371, 17.041], [3.132, 3.427, 15.48], [9.287, 2.069, 13.146]]}, "structure_after_r2SCAN": {"cell_angstrom": [10.5, 10.5, 28.0], "elements": "Si O O Si O O Si O O O O O O O O O O O Si Si O Si O O O O Si Si O O Si O O Si Si O Si O Si Si O O O O Si Si O O O O O O O Si Si O O O Si Si Si O O Si O O O Si O O O Si O Hf Hf O Hf O O O Hf O O Hf O O O O O O Hf Hf Hf O O O O Hf O Hf Hf O O Hf Hf O O Hf O Hf Hf O Hf O Hf O Hf O O O O O Hf O O Hf O O O Hf O O O O O O O O O O O Hf O Hf Tl O Tl Ac Ac O O O", "tags": "11011001011100100110111101100100010001010000011110010010001101101000101011122212211221222112121122221112122112222112111122112212112121122122111211111111", "positions_angstrom": [[4.103, 9.944, 11.397], [3.569, 6.794, 9.761], [6.627, 9.704, 5.454], [9.153, 1.936, 11.466], [8.831, 6.297, 14.658], [6.718, 4.893, 7.648], [4.509, 2.993, 8.361], [5.885, 2.923, 9.2], [7.6, 8.615, 7.746], [9.932, 0.642, 10.881], [5.317, 6.068, 11.589], [6.95, 10.086, 9.804], [5.556, 5.339, 5.311], [1.045, 4.351, 5.972], [4.129, 9.666, 9.827], [8.348, 3.036, 8.311], [1.243, 9.675, 5.585], [7.337, 4.862, 10.198], [1.067, 5.974, 11.237], [0.204, 8.68, 6.362], [4.117, 8.388, 11.987], [6.914, 0.284, 11.263], [2.786, 0.153, 11.896], [0.654, 7.041, 10.091], [4.457, 6.346, 7.431], [7.552, 1.785, 11.15], [3.925, 6.893, 11.324], [7.862, 9.688, 6.531], [9.864, 2.401, 6.274], [1.402, 4.571, 10.517], [4.021, 10.445, 8.471], [7.293, 3.114, 5.863], [2.915, 6.08, 5.338], [0.792, 3.159, 9.961], [3.371, 5.82, 8.493], [4.822, 3.277, 6.782], [7.117, 3.914, 8.892], [9.135, 8.574, 9.917], [1.555, 5.878, 6.227], [6.869, 6.205, 10.987], [3.652, 4.265, 8.911], [3.831, 10.454, 5.35], [1.917, 5.953, 7.809], [3.85, 1.557, 8.56], [6.113, 4.17, 6.309], [1.117, 0.391, 11.248], [6.791, 7.451, 9.971], [-0.032, 5.868, 12.433], [5.37, 0.358, 11.789], [1.891, 1.73, 6.203], [5.171, 9.845, 7.489], [1.574, 1.896, 10.632], [8.015, 0.734, 7.02], [0.844, 2.901, 6.708], [9.232, 6.722, 13.162], [9.223, 9.119, 5.853], [2.683, 10.059, 7.635], [0.941, 3.118, 8.321], [0.204, 8.524, 9.548], [7.631, 8.691, 9.354], [2.395, 0.167, 6.148], [2.49, 6.428, 12.012], [7.696, 9.909, 12.328], [8.362, 2.306, 6.841], [1.198, 9.513, 10.343], [4.749, 7.971, 5.432], [0.517, 7.113, 5.97], [4.431, 6.442, 5.816], [7.89, 6.475, 12.217], [0.293, 8.938, 7.969], [9.796, 3.194, 10.647], [5.069, 9.499, 5.89], [7.985, -0.052, 15.03], [6.469, 1.587, 18.385], [9.259, 10.181, 13.543], [3.56, 8.643, 20.674], [4.678, 6.895, 20.963], [6.043, -0.108, 22.436], [2.122, 3.63, 18.166], [3.559, 5.148, 20.675], [4.676, -0.106, 20.96], [9.882, 6.579, 18.734], [10.193, 0.218, 18.611], [7.341, 8.637, 22.064], [3.56, 1.646, 20.673], [4.857, 8.645, 16.88], [8.811, 5.141, 20.675], [6.087, 1.638, 20.477], [8.485, -0.112, 22.486], [9.211, 8.501, 16.659], [6.21, 8.638, 18.443], [2.093, 8.642, 22.068], [0.9, 5.3, 18.382], [3.236, 3.396, 22.487], [4.924, 6.833, 18.837], [10.164, 3.4, 18.882], [8.485, 3.386, 22.485], [4.675, 3.396, 20.961], [8.49, 6.89, 22.492], [7.338, 1.637, 22.062], [4.028, 0.018, 16.76], [5.187, 1.631, 16.708], [3.097, -0.109, 15.055], [2.09, 1.644, 22.063], [3.834, 6.835, 16.89], [0.794, 3.394, 22.437], [8.812, 8.637, 20.674], [8.943, 6.623, 16.839], [7.486, 3.413, 18.76], [9.929, 6.889, 20.966], [9.925, 3.389, 20.962], [0.841, 8.633, 20.484], [7.34, 5.138, 22.064], [0.093, -0.229, 15.227], [9.168, -0.031, 16.744], [3.242, 6.896, 22.494], [0.924, 1.772, 18.396], [7.255, 6.98, 17.977], [7.874, 1.784, 16.866], [4.929, -0.062, 18.794], [6.089, 8.636, 20.48], [6.048, 6.89, 22.437], [3.726, 3.198, 17.088], [4.998, 3.309, 18.8], [6.044, 3.392, 22.435], [2.09, 5.144, 22.067], [2.614, 1.189, 17.482], [0.837, 1.638, 20.479], [7.578, 4.885, 16.704], [8.908, 3.437, 17.279], [6.088, 5.139, 20.479], [0.727, 0.109, 12.845], [0.838, 5.138, 20.481], [2.151, 6.659, 17.767], [9.84, 8.229, 13.189], [3.236, -0.105, 22.486], [8.81, 1.637, 20.671], [3.287, 7.101, 15.078], [0.799, 6.889, 22.442], [0.794, -0.106, 22.436], [7.416, -0.305, 18.146], [6.257, 5.088, 18.356], [10.277, 4.98, 16.722], [9.926, -0.112, 20.962], [6.717, 1.862, 14.406], [-0.076, 2.06, 16.632], [6.231, 5.336, 14.441], [1.37, 1.82, 14.585], [1.95, 8.59, 13.886], [4.773, 5.024, 16.865], [3.108, 3.207, 15.29], [9.311, 1.877, 13.095]]}, "run_times": ["melt and quench of 2 cells with the learned potential PET-MAD, 64 runs (152 atoms): 2,760 to 8,044 s each on 4 vCPUs (AMD EPYC).", "r²SCAN relaxation, 127 runs (152 atoms): 263 to 1,882 s each on 16 vCPUs (AMD EPYC, Intel Xeon).", "HSE06 single point, 4 runs (152 atoms): 665 to 1,235 s each on 16 vCPUs (AMD EPYC, Intel Xeon)."]}